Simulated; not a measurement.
{"formula": "Li4AlCrO6", "space_group": "C2", "property": "refractive index and optical absorption", "method": {"name": "r²SCAN+U by independent particles, moved to HSE06's gap, without excitons, local fields, phonons or spin–orbit coupling", "program": "dft", "known_error": "We have no test on magnets, and in our tests on 54 other crystals with direct gaps over 1.2 eV, it missed the refractive index measured below the gap by 3% on average."}, "notes": ["HSE06 can hold up moments and open a false gap in a compound that is really a metal, as many with one d electron or a mixed valence are.", "The onsets share the error of HSE06's gap. In our tests on 44 magnetic insulators of 3d metals, HSE06 missed the measured gap, mostly an edge of absorption, by 0.7 eV on average, and was usually too wide.", "Coordinates of k are in the reciprocal axes of the conventional cell.", "The remaining notes are on the crystal's structure and ground state.", "r²SCAN+U can choose the wrong magnetic order, or give one to a crystal that really has none."], "caution": "Some of these results are doubtful; see the notes after them.", "structure": {"cell": {"a": 4.901, "b": 8.452, "c": 4.999, "beta": 109.59}, "sites": [["Li", "2a", 0, 0, 0], ["Li", "2a", 0, 0.3204, 0], ["Li", "2a", 0, 0.6706, 0], ["Li", "2b", 0, 0.163, 0.5], ["Al", "2b", 0, 0.4958, 0.5], ["Cr", "2b", 0, 0.8312, 0.5], ["O", "4c", 0.2128, 0.6631, 0.7257], ["O", "4c", 0.2415, 0.8419, 0.2792], ["O", "4c", 0.2466, 0.4795, 0.2788]], "relaxed_in": "r²SCAN+U (U = 1 eV on Cr)", "starting_structure": "a calculated one from the Open Quantum Materials Database"}, "values": {"refractive_index_at_long_wavelengths": 2.24, "electronic_permittivity": 5.02, "refractive_index_at_589_nm": 2.77, "refractive_index_at_589_nm_by_polarisation": {"perpendicular to the ab plane": 2.41, "along b": 2.83, "along a": 3.06}, "birefringence_at_long_wavelengths": 0.202, "birefringence_at_589_nm": 0.646, "abbe_number": null, "onset_of_direct_absorption_at_1_per_μm_eV": 2.06, "onset_above_band_gap_eV": 0.08, "onset_of_direct_absorption_at_10_per_μm_eV": 2.31, "direct_absorption_at_589_nm_per_μm": 5.6, "efficiency_of_an_ideal_solar_cell_0.5_μm_thick_by_direct_absorption_percent": 20.6}, "ground_state": {"method": "r²SCAN+U", "program": "dft", "energy_above_hull_meV_per_atom": 68, "magnetic_order": "ferromagnetic"}, "notes_on_the_results": {"notes": ["Every transition is moved up by 1.49 eV, which makes the least direct gap 2.06 eV, as in HSE06. The band gap in HSE06 is 1.98 eV, and without phonons nothing is absorbed between the two.", "The transition across r²SCAN+U's least direct gap, at a point near k = (0.32, 1, −0.41), is weak: its Kane energy 2|p|²/m is 0.05 eV, as a mean over polarisations. No transition at that point up to 3.0 eV higher has a mean Kane energy of 1 eV.", "The polarisations' onsets lie close together: their spread, from where one reaches 1 per μm to where all do, is 0.06 eV.", "Up to 9 eV, the mean ε₂, smoothed by 0.1 eV, has 6 peaks, of which the lowest in energy and the most prominent are 2.3 at 2.4 eV, 4.1 at 3.1 eV, 4.9 at 4.2 eV and 6.2 at 7.0 eV.", "Light of 589 nm lies above the direct gap, so the index there is the real part of a complex one, which we haven't tested and which can change fast with the wavelength. The mean index doesn't rise from 656 nm to 486, where it is 2.51 and 2.28, so it has no Abbe number.", "Sunlight (AM1.5G) offers 15.0 mA/cm² above the band gap of 1.98 eV, of which a film 500 nm thick on a mirror, with no reflection at its front, absorbs 13.3 by direct transitions. With only the radiative loss of a perfect absorber with that gap, a film's efficiency would be 20.6%. That is as uncertain as the absorption near the edge.", "The shift exceeds the gap that it corrects, so the strength of the absorption near the edge is uncertain. Where that absorption is strong, the index is uncertain too, even at long wavelengths. In a magnet one shift for all transitions is crude, and those within an ion's own shell, which colour many such crystals, are missing.", "The remaining notes are on the crystal's structure and ground state.", "In our tests on oxides of tetravalent or pentavalent Cr, so narrow a gap in r²SCAN with a U was typically a quarter of HSE06's. So it may be several times too narrow, though the only one that we could set against measurement was too wide."]}, "run_times": {"this_property": ["HSE06 single point with band energies (12 atoms, 84 k-points, bands at 7 k-points, spin-polarised): 45 s on 16 vCPUs (Intel Xeon).", "r²SCAN+U single point with independent-particle optics (12 atoms, 8×8×8 k-mesh, 65 bands, k·p interpolation between the k-points, spin-polarised): 23 s on 16 vCPUs (AMD EPYC).", "r²SCAN+U single point with independent-particle optics (12 atoms, 8×8×8 k-mesh, 1 k-point for the optics, 20 empty bands, spin-polarised): 45 s on 16 vCPUs (Intel Xeon).", "Together these used 30 vCPU-minutes."]}}